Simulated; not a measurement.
{"formula": "SrRhO3", "space_group": "Pnma", "property": "magnetic ground state among collinear orders", "method": {"name": "r²SCAN", "program": "dft", "known_error": "On oxides and halides that come out as metals without a U in our tests, it told rightly whether a magnet has a net moment or is an antiferromagnet in 25 of 44, and gave moments to 32 of 38 that have no magnetic order. Its competing phases and elements may have used any of our builds. Put on one zero, their energies agreed within 0.13 meV per atom in nine of ten, but about one magnetic run in fifty ended in another state."}, "notes": ["The moments are spins alone, and a site's is that within a sphere whose radius is about 0.4 of its atom's shortest bond. That holds only a third to three quarters of a 4d or 5d ion's spin.", "A label such as O1 counts that element's sites, in the structure's order.", "Without a U, r²SCAN can turn an insulating oxide or halide with moments into a metal.", "r²SCAN can give a metal moments that are too large, or that the real one lacks, and can choose the wrong order."], "caution": "Some of these results are doubtful; see the notes after them.", "values": {"magnetic_order": "ferromagnetic", "kind_of_order_is_decided_in_this_method": true, "net_moment_μB_per_formula_unit": 1.0, "magnetisation_T": 0.19, "site_moments_μB": {"Rh": 0.5, "O1": 0.13, "O2": 0.12}, "spin_polarisation_at_fermi_level_percent": -100, "whole_band_gap_of_the_insulating_spin_eV": 0.84, "list_of_orders": [{"order": "parallel spins", "energy_meV_per_magnetic_atom": 0}, {"order": "spins opposed in 1/6 of the Rh–Rh pairs at 3.93 Å and 1/3 at 5.56 Å", "energy_meV_per_magnetic_atom": 18.0}, {"order": "spins opposed in 1/3 of the Rh–Rh pairs at 3.93 Å and 2/3 at 5.56 Å", "energy_meV_per_magnetic_atom": 26}, {"order": "spins opposed in 1/3 of the Rh–Rh pairs at 3.93 Å and half at 5.56 Å", "energy_meV_per_magnetic_atom": 32}, {"order": "spins opposed in all of the Rh–Rh pairs at 3.93 Å and all at 5.56 Å (0.5 μB on only half of the Rh)", "energy_meV_per_magnetic_atom": 52}]}, "structure": {"cell": {"a": 5.564, "b": 7.85, "c": 5.554}, "sites": [["Sr", "4c", 0.0358, 0.25, 0.4942], ["Rh", "4a", 0, 0, 0], ["O", "4c", 0.489, 0.25, 0.5697], ["O", "8d", 0.2095, 0.5358, 0.7094]], "relaxed_in": "r²SCAN", "starting_structure": "a calculated one from the Materials Project"}, "ground_state": {"method": "r²SCAN", "program": "dft", "energy_above_hull_meV_per_atom": 19}, "notes_on_the_results": {"notes": ["By their coarse meshes of k-points, the list's energies can be several meV off.", "The polarisation is averaged over about 0.1 eV, and is negative since it favours the minority spin.", "The crystal lies 19 meV per atom above another structure of this formula, one built by analogy with a form of CaRhO₃, in space group Cmcm.", "The pairs that O bridges at over 140° are Rh–O–Rh at 3.93 Å (156 to 157°).", "This is the lowest state found from 18 collinear starts. The list's distances and energies, per Rh, are from rougher runs with fewer k-points, on the structure relaxed from parallel spins. With the two compared states relaxed and with the full k-points, the best other state of short period (spins opposed in 1/3 of the pairs at 3.93 Å and 2/3 at 5.56 Å) lies 27 meV per Rh higher. An order that turns over less often, as with two layers up and two down, or unevenly, as with one spin in four, lies closer to parallel spins, at +17.5 meV per Rh with the full k-points, but isn't counted as the best other state. At least one more order whose period is longer than the shortest in its direction lies closer too, and isn't counted either. The list leaves out further states, from +38 up.", "It is a half-metal, with its gap in the majority spin.", "The ground state leaves out spin–orbit coupling, which is strong on Rh, and can change or remove the moments, and with them the order and any gap."]}}